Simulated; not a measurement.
{"formula": "TeSeO", "space_group": "P2_1/m", "property": "electronic permittivity and Born charges", "method": {"name": "HSE06 perturbation theory, with the ions held, on the structure from r²SCAN+rVV10", "program": "our DFT code", "known_error": "In our tests of HSE06 on 19 crystals without moments, the electronic permittivity was typically 2% from the measured one, and at worst 35% too low."}, "notes": ["Those differ slightly, which adds to the error of any difference between the runs, and can by itself fail a check.", "The indices and the reflectance, at normal incidence, hold well below the gap and above the vibrations, and the polarisability is by Clausius and Mossotti's relation. A single permittivity is a mean over directions, and the single index and the reflectance follow from the mean electronic permittivity. The principal indices are listed lowest first, and the birefringence is their spread.", "Tensors have x along a and y in the plane of a and b, and a Born tensor is that of the atom at its site's listed position, with a row for each direction of the field.", "The values leave out spin–orbit coupling.", "The remaining notes are on the crystal's structure and ground state.", "The gap in r²SCAN+rVV10 is typically 20 to 30% too narrow, by our tests."], "caution": "Some of these results are doubtful; see the notes after them.", "values": {"electronic_permittivity": 9.29, "refractive_index": 3.05, "principal_refractive_indices": [2.294, 3.078, 3.623], "birefringence": 1.329, "reflectance_below_the_gap": 0.256, "electronic_polarisability_Å3_per_formula_unit": 10.8, "electronic_permittivity_tensor": [[6.3, 0, 1.82], [0, 13.1, 0], [1.82, 0, 8.44]], "born_charges_e": [{"site": "Te", "mean": 4.95, "tensor": [[2.22, 0, 1.14], [0, 7.59, 0], [-0.19, 0, 5.03]]}, {"site": "Se", "mean": -1.81, "tensor": [[-1.2, 0, -0.32], [0, -3.14, 0], [-0.62, 0, -1.09]]}, {"site": "O", "mean": -3.14, "tensor": [[-1.02, 0, -0.82], [0, -4.45, 0], [0.81, 0, -3.94]]}]}, "structure": {"cell": {"a": 4.264, "b": 3.704, "c": 7.868, "beta": 96.28}, "sites": [["Te", "2e", 0.0633, 0.25, 0.3232], ["Se", "2e", 0.2778, 0.25, 0.8499], ["O", "2e", 0.7828, 0.25, 0.4998]], "relaxed_in": "r²SCAN+rVV10", "starting_structure": "a calculated one from the Alexandria database"}, "ground_state": {"method": "r²SCAN+rVV10", "program": "our DFT code", "energy_above_hull_meV_per_atom": 82, "magnetic_order": "none"}, "repeats": [{"of": "the electrons' response", "report": ["Electronic permittivity: no result. By our estimate, VASP's finite fields in HSE06 would take longer for this cell and gap than we allow."]}], "notes_on_the_results": {"notes": ["The structure's stability wasn't tested in HSE06. In r²SCAN+rVV10 a vibration at Γ is imaginary, at 35i cm⁻¹."]}, "run_times": {"this_property": ["Our DFT code, HSE06 single point (6 atoms, 32 k-points): 9 s on 16 vCPUs (AMD EPYC).", "Our DFT code, HSE06 DFPT permittivity and Born charges with their ground state (6 atoms, 32 k-points): 5.3 min on 16 vCPUs (AMD EPYC).", "Our DFT code, HSE06 DFPT permittivity and Born charges with their ground state (6 atoms, 150 k-points, 240-point k-mesh for the field's response in a reduced basis, 2,464-point k-mesh for the sum of the electric susceptibility, 32-point k-mesh for the exact exchange in that response): 25 min on 32 vCPUs (AMD EPYC).", "Our DFT code, r²SCAN DFPT permittivity and Born charges with their ground state (6 atoms, 32 k-points): 51 s on 4 vCPUs (AMD EPYC).", "Our DFT code, r²SCAN DFPT permittivity and Born charges with their ground state (6 atoms, 140 k-points, 400-point k-mesh for the density and further k-points of its own for the field's response): 34 s on 16 vCPUs (AMD EPYC).", "Together these used 15 vCPU-hours."]}}